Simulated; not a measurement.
{"material": "amorphous In₄₁Si₂₄Sn₂₃Mg₁₂ oxide", "nominal_atomic_percent": {"In": 15.33, "Mg": 4.49, "O": 62.62, "Si": 8.97, "Sn": 8.6}, "how_its_cells_were_made": "The learned potential PET-MAD-S 1.6 cooled 6 melts of about 100 atoms (starting temperature 3700 to 4100 K) at 82 to 91 K/ps, with its pressure corrected to DFT's, to 45% of their starting temperature, and then to 300 K in a few ps. VASP, in r²SCAN+rVV10 without spin, then relaxed each glass's atoms and volume at 0 K. Springs kept the hot anions from pairing. So fast a quench leaves more disorder than a real glass has, and the composition may really crystallise or unmix.", "cells": 6, "density": {"method": "The volume that VASP's r²SCAN+rVV10 gave after the learned potential's quench.", "known_error": "It was 4% from the measured density (root mean square) in 45 oxide glasses and dense films.", "g_per_cm3": 5.36}, "thermal_conductivity": {"method": "Calculated by the harmonic theory of Allen and Feldman, in r²SCAN+rVV10 without spin, by our plane-wave PAW DFT code. That relaxed each cell's atoms again at its volume, to 0.003 eV/Å, and found its force constants by perturbation theory, at 500 eV and Γ. They were interpolated to 4×4×4 wavevectors, with the long-ranged forces of the Born charges. A mode's diffusivity sums its couplings to the others by the heat flux, and we gave that sum's delta function a Gaussian's standard deviation of 1.1 to 1.2 meV, which is four spacings of the lower half of the modes. The modes have Bose–Einstein statistics, and the structure is frozen at every temperature. Anharmonicity, the long free paths of sound waves, any electrons' heat and a film's interfaces are left out.", "known_error": "It usually reads low, and it failed its check on films. For about 55 bulk oxide glasses at room temperature, it gave a median 0.8 of the measured value, and 0.65 to 1.1 for eight in ten. About a quarter of those were measured as diffusivities, which we multiplied by our own heat capacities. For 19 oxide and nitride films the median was 0.8 too, but that range was 0.5 to 1.6, and it predicted the changes between one laboratory's films no better than assuming none. In–Zn and In–Ga–Zn oxides read 0.45 to 0.75, and no oxide of Hf or Zr could be checked. Other temperatures are nearly unchecked, and the cold values can be much lower still, as Si₃N₄'s was at 100 K.", "numerical_tests": "In tests on three to fourteen oxide cells each, other k-points, a higher cutoff or HSE06 moved the value at 300 K by under 2%. Twice the atoms moved Al₂O₃'s by 2%, and SiO₂'s by −1 ± 8%. VASP's force constants, with our own sum, agreed within 3% in two cells.", "at_300_k_w_per_m_k": 0.683, "its_standard_error_over_the_cells": 0.02, "by_cell_at_300_k_w_per_m_k": {"1": 0.673, "2": 0.729, "3": 0.672, "4": 0.726, "5": 0.67, "6": 0.625}, "thermal_diffusivity_at_300_k_mm2_per_s": 0.292, "by_temperature_w_per_m_k": {"100 K": 0.38, "150 K": 0.503, "200 K": 0.586, "250 K": 0.643, "300 K": 0.683, "400 K": 0.732, "500 K": 0.76, "600 K": 0.777}}, "minimum_thermal_conductivity": {"method": "Cahill and Pohl's formula, for comparison, with the speeds of sound from Voigt's averages of VASP's r²SCAN+rVV10 elastic constants. For those a learned potential proposed how the ions follow a strain.", "known_error": "For about 75 oxides and nitrides, the value at 300 K was a median 1.0 times the measured one, and 0.7 to 1.6 for eight in ten. Such cells' Young's moduli average about a fifth under the measured ones, so the speeds are probably a tenth low.", "longitudinal_and_transverse_speeds_km_per_s": [4.97, 2.58], "at_300_k_w_per_m_k": 0.92, "at_high_temperature_w_per_m_k": 1.0}, "thermodynamics": {"method": "Our harmonic sums over the same r²SCAN+rVV10 modes of our DFT code, at constant volume.", "known_error": "They weren't checked against measurements. They leave out anharmonicity, expansion, the glass transition and the configurational entropy.", "heat_capacity_j_per_g_k": {"100 K": 0.181, "150 K": 0.27, "200 K": 0.34, "250 K": 0.394, "300 K": 0.435, "400 K": 0.49, "500 K": 0.524, "600 K": 0.544}, "vibrational_entropy_at_300_k_j_per_k_and_mole_of_atoms": 19.1, "zero_point_energy_mev_per_atom": 75.2}, "vibrations": {"method": "Our sums over the same harmonic r²SCAN+rVV10 modes and Allen–Feldman diffusivities of our DFT code, with the cells pooled. A participation ratio is 1 where all atoms share a mode's energy equally.", "known_error": "They weren't checked against measurements. In four cells of various glasses, VASP's wavenumbers agreed within about 5 cm⁻¹ (root mean square). So small a cell describes the lowest band poorly, and overstates a localised mode's participation ratio.", "columns": ["per cent of the modes", "their mean diffusivity in mm²/s", "per cent of the conductivity at 300 K", "their mean participation ratio at Γ", "per cent of the infrared intensity at Γ, by the Born charges of every cell"], "by_wavenumber_per_cm": {"0 to 100": [9.0, 0.547, 23.1, 0.22, 1.2], "100 to 200": [18.1, 0.386, 31.7, 0.33, 5.3], "200 to 300": [15.7, 0.272, 18.0, 0.38, 9.8], "300 to 400": [12.5, 0.213, 10.0, 0.31, 11.9], "400 to 500": [11.9, 0.192, 7.5, 0.29, 15.6], "500 to 600": [11.6, 0.193, 6.2, 0.25, 14.7], "600 to 700": [7.4, 0.135, 2.3, 0.12, 7.8], "700 to 800": [3.4, 0.056, 0.3, 0.06, 4.9], "800 to 900": [3.5, 0.067, 0.3, 0.06, 8.6], "900 to 1000": [4.4, 0.094, 0.4, 0.08, 12.9], "1000 to 1100": [1.9, 0.094, 0.1, 0.05, 5.4], "1100 to 1200": [0.5, 0.051, 0.0, 0.02, 1.9]}}, "dielectric_response": {"method": "Perturbation theory in r²SCAN+rVV10 by our DFT code, on a shifted 2×2×2 mesh, with the ions' part from the harmonic modes at Γ. One soft mode can dominate that part in a cell, so these are medians over every cell.", "known_error": "These weren't themselves checked against measurements. In 356 oxide cells both constants were a median 2% above those of a method in VASP, whose static constant erred by about 25% against measured oxides. That one was 1.6 to 1.8 times too high for five of nine films with much La or Zr, and only 0.4 to 0.6 of the four highest measured constants, those of Nb₂O₅, SrTa₂O₆, LaLuO₃ and a bismuth borate.", "electronic_dielectric_constant": 3.57, "static_dielectric_constant": 13.2, "mean_born_charges_e": {"In": 3.23, "Mg": 2.16, "O": -1.95, "Si": 3.25, "Sn": 3.95}}, "run_times": ["r²SCAN+rVV10 relaxation, perturbation theory with a field and Allen–Feldman sums in our DFT code, 6 runs (96 to 104 atoms): 485 to 639 s each on 16 vCPUs (AMD EPYC)."]}